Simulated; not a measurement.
{"series": "Rh(CH2CHCH)(CO)2* → Rh(CO)2* + CH2CHCH*, on the clean faces of conductors", "what_changes": "the face", "about": "These values are gathered from the members' own records, and the series may have further members that aren't given here. A pair of members is compared in the methods that have both. The methods disagree on it if two put it in opposite orders, each by more than any stated margin, and it's otherwise too close to tell if one is within that margin. Signs are counted likewise. A percentage is null where the mean size is within the margin. Agreement between methods doesn't show that they're right.", "quantities": [{"quantity": "the reaction's energy, in eV", "methods_and_checks": ["Plane-wave PAW DFT. rev-vdW-DF2 made the structures and vibrations, from starts that learned potentials proposed, and r²SCAN+rVV10, optB88-vdW and RPBE are single points on those structures. optB88-vdW is close kin to rev-vdW-DF2, so their agreement shows little, and RPBE has no dispersion, so it binds large fragments too weakly. A star marks what is adsorbed. Each fragment is alone in its cell on a clean face, where a film that grows is crowded and rough. Energies are electronic, with no zero-point energy unless they say so. Against 9 binding energies of H, O and small molecules on Ru, Rh and Ir, derived from measurements, the mean absolute error was 0.33 eV (29% of the mean size) in rev-vdW-DF2, 0.49 (43%) in r²SCAN+rVV10, 0.33 (29%) in optB88-vdW and 0.29 (25%) in RPBE. In rev-vdW-DF2, all of them were too strong. RPBE's error is mostly that of NH₃ and two alkanes, which it binds too weakly or not at all. In rev-vdW-DF2, 7 differences between them of over 0.2 eV (0.61 on average) were 25% off, and 100% had the right sign. So rev-vdW-DF2 missed our pass mark (0.2 eV and 25%, with differences under 50% off and 85% right in sign). Trends between faces are barely tested. No measured case had a halogen, a precursor or a large ligand, or was on Mo or a compound. In all 26 whole reactions that were checked against tabulated enthalpies (of metal halides, carbonyls and RuO₄), all four methods put the way from the gaseous precursor to the film too far uphill, by a mean 1.6 to 1.9 eV a molecule (47% to 57% of the mean size). Their spread doesn't show this error, and how it's shared among the steps is unknown."], "members": [{"member": "MnP-type RhSi(011)", "rev-vdW-DF2": -0.32, "r²SCAN+rVV10": -0.35, "optB88-vdW": -0.4, "RPBE": -0.56}, {"member": "Rh(100)", "rev-vdW-DF2": -0.27, "r²SCAN+rVV10": -0.33, "optB88-vdW": -0.24, "RPBE": -0.32}, {"member": "Rh(111)", "note": "Rh(CH2CHCH)(CO)2* has a ligand that touches its Rh only by another atom than the usual C, which is 2.67 Å away. Rh(CO)2* has a ligand that touches its Rh only by another atom than the usual C, which is 2.59 Å away.", "rev-vdW-DF2": 0.06, "r²SCAN+rVV10": 0.01, "optB88-vdW": 0.12, "RPBE": 0.15}, {"member": "Rh(211)", "rev-vdW-DF2": -0.03, "r²SCAN+rVV10": -0.12, "optB88-vdW": 0.04, "RPBE": 0.04}, {"member": "RhAl(110)", "rev-vdW-DF2": 0.2, "r²SCAN+rVV10": 0.11, "optB88-vdW": 0.2, "RPBE": 0.25}], "agreement": {"margin": 0.05, "all methods but RPBE": {"on_each_member's_sign": {"agree": 3, "disagree": 0, "too_close_to_tell": 2}, "on_each_pair's_order": {"agree": 9, "disagree": 0, "too_close_to_tell": 1}}, "all methods": {"on_each_member's_sign": {"agree": 3, "disagree": 0, "too_close_to_tell": 2}, "on_each_pair's_order": {"agree": 9, "disagree": 0, "too_close_to_tell": 1}}, "r²SCAN+rVV10 against rev-vdW-DF2": {"on_each_member's_sign": {"agree": 3, "disagree": 0, "too_close_to_tell": 2}, "on_each_pair's_order": {"agree": 9, "disagree": 0, "too_close_to_tell": 1}, "mean_difference": -0.064, "mean_absolute_difference_as_percent_of_the_mean_size": 36.4, "mean_absolute_difference_in_changes_between_members_as_percent_of_their_mean_size": 11.7}, "optB88-vdW against rev-vdW-DF2": {"on_each_member's_sign": {"agree": 4, "disagree": 0, "too_close_to_tell": 1}, "on_each_pair's_order": {"agree": 9, "disagree": 0, "too_close_to_tell": 1}, "mean_difference": 0.016, "mean_absolute_difference_as_percent_of_the_mean_size": 27.3, "mean_absolute_difference_in_changes_between_members_as_percent_of_their_mean_size": 26.3}, "RPBE against rev-vdW-DF2": {"on_each_member's_sign": {"agree": 4, "disagree": 0, "too_close_to_tell": 1}, "on_each_pair's_order": {"agree": 9, "disagree": 0, "too_close_to_tell": 1}, "mean_difference": -0.016, "mean_absolute_difference_as_percent_of_the_mean_size": 56.8, "mean_absolute_difference_in_changes_between_members_as_percent_of_their_mean_size": 56.9}}}, {"quantity": "the barrier, as the rise from the reactants to the highest of them, the top and the products, in eV", "methods_and_checks": ["Plane-wave PAW DFT. rev-vdW-DF2 made the structures and vibrations, from starts that learned potentials proposed, and r²SCAN+rVV10, optB88-vdW and RPBE are single points on those structures. optB88-vdW is close kin to rev-vdW-DF2, so their agreement shows little, and RPBE has no dispersion, so it binds large fragments too weakly. A star marks what is adsorbed. Each fragment is alone in its cell on a clean face, where a film that grows is crowded and rough. Energies are electronic, with no zero-point energy unless they say so. Against 15 barriers of small molecules on Ru, Rh, Ir and NiAl, derived from measurements (three are those of functionals that match molecular beams, one of them RPBE), the mean absolute error was 0.41 eV (46% of the mean size) in rev-vdW-DF2, 0.50 (55%) in r²SCAN+rVV10, 0.35 (39%) in optB88-vdW and 0.16 (18%) in RPBE. On average rev-vdW-DF2 put the 7 from the gas 0.56 eV (77%) too low, the 5 splittings on the surface 0.29 eV (31%) too low and the 3 recombinations 0.28 eV (22%) too high. In rev-vdW-DF2, 29 differences between them of over 0.2 eV (0.87 on average) were 58% off, and 86% had the right sign. So rev-vdW-DF2 missed our pass mark (0.2 eV and 25%, with differences under 50% off and 85% right in sign). RPBE met it. Trends between faces are barely tested. No measured case had a halogen, a precursor or a large ligand, or was on Mo or a silicide. In all 26 whole reactions that were checked against tabulated enthalpies (of metal halides, carbonyls and RuO₄), all four methods put the way from the gaseous precursor to the film too far uphill, by a mean 1.6 to 1.9 eV a molecule (47% to 57% of the mean size). Their spread doesn't show this error, and how it's shared among the steps is unknown."], "members": [{"member": "MnP-type RhSi(011)", "rev-vdW-DF2": 0.04, "r²SCAN+rVV10": 0.02, "optB88-vdW": 0.0, "RPBE": 0.0}, {"member": "Rh(100)", "rev-vdW-DF2": 0.2, "r²SCAN+rVV10": 0.19, "optB88-vdW": 0.2, "RPBE": 0.17}, {"member": "Rh(111)", "note": "The Rh–C distance is already 2.82 Å in the minimum before this saddle, which is past what counts as a bond. Rh(CH2CHCH)(CO)2* has a ligand that touches its Rh only by another atom than the usual C, which is 2.67 Å away. Rh(CO)2* has a ligand that touches its Rh only by another atom than the usual C, which is 2.59 Å away.", "r²SCAN+rVV10": 0.66, "optB88-vdW": 0.65, "RPBE": 0.61}, {"member": "Rh(211)", "rev-vdW-DF2": 0.31, "r²SCAN+rVV10": 0.27, "optB88-vdW": 0.37, "RPBE": 0.37}, {"member": "RhAl(110)", "note": "On a rigid slab the saddle has no imaginary mode, so its lowest one is left out of the rates.", "rev-vdW-DF2": 0.45, "r²SCAN+rVV10": 0.41, "optB88-vdW": 0.44}]}]}